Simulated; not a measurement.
{"formula": "Cs3Bi2Br9", "space_group": "P-3m1", "property": "relaxed structure and ground state", "method": {"name": "r²SCAN-L", "program": "VASP 6.6.1", "in_general": "The crystal is relaxed with density functional theory in VASP, a plane-wave PAW code, using r²SCAN-L, a meta-GGA functional that takes the density's Laplacian in place of the orbitals' kinetic energy, with spin. DFT starts from a learned potential's guess (PET-MAD or PET-OMat) where that lies near the starting structure, and from the starting structure too where the guess goes far. A few collinear magnetic orders are tried wherever a moment survives, and the relaxation keeps the starting symmetry unless such an order lowers it. All this is at 0 K, for perfectly ordered crystals, without zero-point energy, spin–orbit coupling, a Hubbard U or long-range dispersion forces. VASP gives the energies, forces and stresses, and our own optimiser moves the atoms and the cell, with the stress corrected for the finite cutoff. With moments it converges badly in VASP at these settings. In our tests on 16 small magnets a tenth of its runs failed, and only four crystals had a result after four or more hours on 16 CPUs. Four elements that it doesn't take here converged in it to energies that seem too low by over 0.1 eV per atom, and a compound could do the same.", "caveats": ["Spin–orbit coupling, which is left out, may narrow this gap. In our tests on 266 insulators with bismuth, pooled over methods from PBE and r²SCAN to hybrids and G₀W₀, it took 0.45 eV off the gap in the median, and up to 1.7.", "In our tests this functional took one or more elements, which it isn't run on, to energies that seem too low by over 0.1 eV per atom. A compound could do the same."]}, "values": {"volume_Å3_per_atom": 39.23, "density_g_per_cm3": 4.64, "formation_energy_eV_per_atom": -1.383, "band_gap_eV": 2.76, "least_direct_gap_eV": 2.76, "magnetic_order": "none"}, "structure": {"cell": {"a": 8, "c": 9.909}, "sites": [["Cs", "1a", 0, 0, 0], ["Cs", "2d", "1/3", "2/3", 0.3366], ["Bi", "2d", "1/3", "2/3", 0.8087], ["Br", "3e", 0.5, 0, 0], ["Br", "6i", 0.1661, 0.8339, 0.6611]], "relaxed_in": "r²SCAN-L", "starting_structure": "a measured one from the Crystallography Open Database", "before_relaxation": {"space_group": "P-3m1", "cell": {"a": 7.972, "c": 9.867}, "sites": [["Cs", "1a", 0, 0, 0], ["Cs", "2d", "1/3", "2/3", 0.3331], ["Bi", "2d", "1/3", "2/3", 0.8082], ["Br", "3e", 0.5, 0, 0], ["Br", "6i", 0.1676, 0.8324, 0.6606]]}}, "measured": ["Measured at an unlisted temperature: a = 7.972 Å and c = 9.867 Å (Lazarini, Acta Crystallographica B 33, 2961, 1977; COD 2106376). The relaxed volume is 1.1% larger. In the measured cell, the relaxed fractional coordinates put every atom within 0.04 Å of its measured place."], "notes_on_the_results": {"notes": ["Relaxed Cs₃Bi₂Br₉: space group P-3m1, 14 atoms in the primitive cell, 39.23 Å³ per atom, 4.64 g/cm³", "Neighbours: Cs1 has 12 Br (6 at 4.00 and 6 at 4.07 Å) [CsBr₁₂ cuboctahedron]. Cs2 has 12 Br (3 at 3.96, 6 at 4.00 and 3 at 4.06 Å) [CsBr₁₂ cuboctahedron]. Bi has 6 Br (3 at 2.74 and 3 at 2.99 Å) [BiBr₆ octahedron, angles 84 to 94°]. Br1 has 2 Bi at 2.99 Å (180° apart) and 4 Cs (2 at 4.00 and 2 at 4.06 Å). Br2 has 1 Bi at 2.74 Å and 4 Cs (1 at 3.96, 2 at 4.00 and 1 at 4.07 Å).", "Formation energy: −1.383 eV per atom, from bcc Cs (space group Im-3m), rhombohedral Bi (space group R-3m) and solid Br₂ (space group Cmce).", "Magnetism: no moments survive from a start with parallel spins.", "Band gap (r²SCAN-L): 2.76 eV, direct, at Γ. The valence bands are as high at a point near k = (0.15, 0, 0), to within 0.01 eV. Spin–orbit coupling, which is left out, may narrow this gap. In our tests on 266 insulators with bismuth, pooled over methods from PBE and r²SCAN to hybrids and G₀W₀, it took 0.45 eV off the gap in the median, and up to 1.7. Here k is in the reciprocal axes of the conventional cell."]}, "run_times": {"this_calculation": ["VASP, r²SCAN-L single point (14 atoms, 18 k-points, spin-polarised, light settings): 8.5 min on 4 vCPUs (AMD EPYC).", "The learned potential PET-OMat, finite-difference Hessian to precondition DFT's relaxation, 2 runs (14 atoms): 11 to 12 s each on 4 vCPUs (AMD EPYC).", "VASP, r²SCAN-L relaxation, 2 runs (14 atoms, 3 steps): 5.0 min (18 k-points) and 5.5 min (36 k-points) on 16 vCPUs (AMD EPYC).", "VASP, r²SCAN-L single point with band energies (14 atoms, 18 k-points, bands at 69 k-points): 6.9 min on 16 vCPUs (AMD EPYC).", "Together these used 5.2 vCPU-hours."]}}